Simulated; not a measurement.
{"formula": "KPbPdF6", "space_group": "Imma", "property": "refractive index and optical absorption", "method": {"name": "r²SCAN by independent particles, moved to HSE06's gap, without excitons, local fields, phonons or spin–orbit coupling", "program": "dft", "known_error": "We have no test on magnets, and in our tests on 54 other crystals with direct gaps over 1.2 eV, it missed the refractive index measured below the gap by 3% on average."}, "notes": ["Spin–orbit coupling, which is left out, may change the gap and this spectrum.", "The onsets share the error of HSE06's gap. In our one test on a magnet of a 4d or 5d metal HSE06's gap was about 2 eV wider than the measured one, and in 44 magnetic insulators of 3d metals it missed by 0.7 eV on average.", "The remaining notes are on the crystal's structure and ground state.", "r²SCAN can choose the wrong magnetic order, or give one to a crystal that really has none."], "caution": "Some of these results are doubtful; see the notes after them.", "values": {"refractive_index_at_long_wavelengths": 1.71, "electronic_permittivity": 2.94, "refractive_index_at_589_nm": 1.79, "refractive_index_at_589_nm_by_polarisation": {"along a": 1.71, "along b": 1.92, "along c": 1.72}, "birefringence_at_long_wavelengths": 0.105, "birefringence_at_589_nm": 0.215, "abbe_number": 9.7, "onset_of_direct_absorption_at_1_per_μm_eV": 3.25, "onset_above_band_gap_eV": 0.17, "onset_of_direct_absorption_at_10_per_μm_eV": 3.28, "direct_absorption_at_589_nm_per_μm": 0, "efficiency_of_an_ideal_solar_cell_0.5_μm_thick_by_direct_absorption_percent": 2.4}, "structure": {"cell": {"a": 7.769, "b": 7.943, "c": 10.079}, "sites": [["K", "4e", 0, 0.25, 0.6623], ["Pb", "4c", 0.25, 0.25, 0.25], ["Pd", "4a", 0, 0, 0], ["F", "4e", 0, 0.25, 0.0787], ["F", "4e", 0, 0.25, 0.3916], ["F", "16j", 0.1762, 0.0418, 0.8653]], "relaxed_in": "r²SCAN", "starting_structure": "a calculated one from the Alexandria database"}, "ground_state": {"method": "r²SCAN", "program": "dft", "energy_above_hull_meV_per_atom": 49, "magnetic_order": "antiferromagnetic"}, "notes_on_the_results": {"notes": ["Every transition is moved up by 1.71 eV, which makes the least direct gap 3.08 eV, as in HSE06. That is also its band gap.", "The transition across r²SCAN's least direct gap is forbidden or nearly so: its Kane energy 2|p|²/m is under 0.01 eV. No transition at that point up to 3.0 eV higher has a mean Kane energy of 1 eV.", "The polarisations' onsets lie close together: their spread, from where one reaches 1 per μm to where all do, is 0.07 eV.", "Up to 10 eV, the mean ε₂, smoothed by 0.1 eV, has peaks of 4.2 at 3.4 eV, 3.4 at 7.1 eV, 3.5 at 7.5 eV and 3.1 at 8.2 eV.", "Sunlight (AM1.5G) offers 1.4 mA/cm² above the band gap of 3.08 eV, of which a film 500 nm thick on a mirror, with no reflection at its front, absorbs 1.0. With only the radiative loss of a perfect absorber with that gap, a film's efficiency would be 2.4%. That is as uncertain as the absorption near the edge.", "The shift exceeds the gap that it corrects, so the strength of the absorption near the edge is uncertain. Where that absorption is strong, the index is uncertain too, even at long wavelengths. In a magnet one shift for all transitions is crude, and those within an ion's own shell, which colour many such crystals, are missing. With Pb, spin–orbit coupling could lower the edge by anything from almost nothing to about 1.2 eV, and no value from this spectrum is corrected for that. If p, d or f levels of Pb form a band edge, spin–orbit coupling mixes them, which can brighten a weak or forbidden transition, though not one that parity forbids.", "The remaining notes are on the crystal's structure and ground state.", "Without a U, the gap in r²SCAN of a compound with moments on an open d shell can be several times too narrow."]}, "run_times": {"this_property": ["HSE06 single point with band energies (36 atoms, 18 k-points, bands at 6 k-points, spin-polarised): 76 s on 32 vCPUs (Intel Xeon).", "r²SCAN single point with independent-particle optics (36 atoms, 72 k-points, 36-point k-mesh for the optics, 310 bands, k·p interpolation between the k-points, spin-polarised): 2.5 min on 16 vCPUs (Intel Xeon).", "r²SCAN single point with independent-particle optics (36 atoms, 72 k-points, 1 k-point for the optics, 68 empty bands, spin-polarised): 1.7 min on 16 vCPUs (Intel Xeon).", "Together these used 1.8 vCPU-hours."]}}